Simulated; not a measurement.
{"formula": "Au3O4", "space_group": "P2_1/c", "property": "magnetic moments under pressure", "method": {"name": "r²SCAN, from cells of slightly less and more volume with the shape and atoms relaxed, at 0 K", "program": "dft", "known_error": "In our tests of r²SCAN on three strongly magnetic metals, the net moment's fall with pressure was within 12% of the measured one in two of them, but three times too small in YFe₂, and in 29 crystals whose d ln m/d ln V was 1 or more, another meta-GGA found no magnetic order in half, and typically differed by a factor of two in the rest."}, "notes": ["The values leave out spin–orbit coupling.", "The remaining notes are on the crystal's structure and ground state.", "Without a U, r²SCAN can turn an insulating oxide or halide with moments into a metal.", "r²SCAN can give a metal moments that are too large, or that the real one lacks, and can choose the wrong order."], "caution": "The crystal's structure or ground state is in some doubt; see the notes after the results.", "structure": {"cell": {"a": 3.938, "b": 9.097, "c": 5.691, "beta": 106.13}, "sites": [["Au", "2a", 0, 0, 0], ["Au", "4e", 0.283, 0.1374, 0.5524], ["O", "4e", 0.0629, 0.19, 0.8318], ["O", "4e", 0.4485, 0.0456, 0.2704]], "relaxed_in": "r²SCAN", "starting_structure": "a guess, made by putting other elements into another crystal's structure, and relaxing or resizing it with learned potentials"}, "values": {"log_moment_slope_with_log_volume": -2.63, "hydrostatic_bulk_modulus_GPa": 77.8}, "ground_state": {"method": "r²SCAN", "program": "dft", "energy_above_hull_meV_per_atom": 50, "magnetic_order": "ferromagnetic", "kind_of_order_is_decided_in_this_method": false}, "notes_on_the_results": {"notes": ["With 2% less and more volume (steps of 0.02 in ln V), and the shape and atoms relaxed, in the same magnetic order, the pressure changes by +1.65 and −1.46 GPa, which is a bulk modulus of 77.8 GPa. Each 1% of volume changes a by 0.88%, b by 0.06% and c by 0.06%, and the angles too.", "The integral of the spin density's size, which is 0.09 μB per atom, changes by +4.11% when squeezed and by −6.42% when stretched, so d ln m/d ln V is −2.63. The net moment changes by +0.024 and −0.037 μB per formula unit.", "The remaining notes are on the crystal's structure and ground state.", "The magnetic order is undecided, since the lowest states are too close to rank with confidence."]}, "run_times": {"this_property": ["r²SCAN relaxation in a fixed cell, 7 runs (14 atoms, 462 k-points, spin-polarised): from 47 s (2 steps) to 95 s (4 steps) on 16 vCPUs (AMD EPYC), summing to 8.3 min."]}}